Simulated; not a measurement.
{"formula": "Sr2P2S6", "space_group": "P2_1/c", "property": "core-level shift in X-ray photoemission", "of": {"line": "Sr 3d", "reference": "strontium, in space group 225"}, "method": {"name": "r²SCAN without spin–orbit coupling, with a core electron taken out of one atom in a supercell of 40 atoms, and the valence electrons relaxed (ΔSCF). Our own script subtracts the reference crystal's result", "program": "VASP 6.6.1, with our DFT code and pydefect 0.10.1 for a charged supercell's images", "known_error": "In our tests on 31 lines of mostly covalent crystals with a gap and no oxygen or halogen, it missed the measured shifts by 0.3 eV on average, usually too high, and by about 0.9 in diamond, AlN and ZnS, while in ionic oxides most shifts were about 1 eV too high."}, "notes": ["The hole leaves the supercell charged. The screening part includes a correction of +0.46 eV for its periodic images, with the electrons' permittivity of 4.5 to 4.6 that our DFT code gives in r²SCAN.", "Counted from the valence band's top, as the known error's measurements of such crystals are too, a shift tells as much of that top as of the atom's charge. Counted from the Fermi level, as most spectra are, the line would lie higher by up to that top's real distance from the conduction band. The top is r²SCAN's, whose error differs between kinds of state, so a small shift between two crystals with unlike tops may be the functional's.", "A positive shift is a higher binding energy than the reference's. The initial-state part is from the level's depth in the ground state, and the screening part is positive where the hole is screened less well than in the reference. Satellites, vibrations and surfaces are left out.", "The level's depth is from the crystal's own cell, and the screening part from two runs of the supercell with the same settings, with the hole and without. There the hole's atom is a species of its own, and the others may have softer PAW files.", "The reference was calculated at its measured structure.", "The remaining notes are on the crystal's structure and ground state.", "The gap in r²SCAN is typically 20 to 30% too narrow, by our tests."], "structure": {"cell": {"a": 6.718, "b": 7.63, "c": 11.441, "beta": 124.26}, "sites": [["Sr", "4e", 0.2092, 0.1133, 0.2493], ["P", "4e", 0.1285, 0.6071, 0.0655], ["S", "4e", 0.0894, 0.2024, 0.9415], ["S", "4e", 0.2794, 0.688, 0.9633], ["S", "4e", 0.3602, 0.5037, 0.2588]], "relaxed_in": "r²SCAN", "starting_structure": "a calculated one from the Materials Project"}, "values": {"binding_energy_from_the_valence_band_top_eV": 132.68, "binding_energy_shift_eV": -1.52, "initial_state_part_eV": -2.89, "screening_part_eV": 1.37, "counted_from": "the valence band's top", "reference_counted_from": "the Fermi level"}, "ground_state": {"method": "r²SCAN", "program": "our DFT code", "energy_above_hull_meV_per_atom": 0, "magnetic_order": "none"}, "run_times": {"this_property": ["Our DFT code, r²SCAN DFPT permittivity and Born charges with their ground state (20 atoms, 24 k-points, 192-point k-mesh for the field's response in a reduced basis): 96 s on 16 vCPUs (AMD EPYC).", "pydefect, image-charge correction: 2 s on 4 vCPUs (AMD EPYC).", "Its runs, timed or not, include those on its reference."]}}